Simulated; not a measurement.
{"formula": "AgH3C5O3S", "space_group": "P-1", "property": "band gap", "method": {"name": "HSE06, without phonons or spin–orbit coupling, but for the values that name the coupling", "program": "dft", "known_error": "In our tests on 80 compounds of Cu or Ag, HSE06 missed the measured gap by 0.35 eV on average, and was usually too narrow."}, "notes": ["Coordinates of k are in the reciprocal axes of the conventional cell."], "values": {"band_gap_eV": 3.71, "gap_type": "indirect", "valence_top_at": "zone-boundary point k = (0.5, 0, −0.5)", "conduction_bottom_at": "zone-boundary point k = (0, 0.5, 0)", "least_direct_gap_eV": 3.81, "least_direct_gap_at": "zone-boundary point k = (0, 0.5, 0)", "band_gap_with_spin_orbit_eV": 3.7}, "structure": {"cell": {"a": 5.16, "b": 7.613, "c": 7.702, "alpha": 94.37, "beta": 106.73, "gamma": 94}, "sites": [["Ag", "2i", 0.205, 0.2636, 0.4026], ["H", "2i", 0.3083, 0.4316, 0.9767], ["H", "2i", 0.4026, 0.7066, 0.763], ["H", "2i", 0.4575, -0.0069, 0.2986], ["C", "2i", 0.0156, 0.2096, 0.8893], ["C", "2i", 0.0781, 0.9619, 0.0782], ["C", "2i", 0.2453, 0.3016, 1.0053], ["C", "2i", 0.3219, 0.0576, 0.1932], ["C", "2i", 0.4027, 0.2258, 0.1576], ["O", "2i", -0.0045, 0.5224, 0.3002], ["O", "2i", 0.1302, 0.8173, 0.4638], ["O", "2i", 0.432, 0.6797, 0.3145], ["S", "2i", 0.1493, 0.6937, 0.3122]], "relaxed_in": "r²SCAN", "starting_structure": "a measured one from the Crystallography Open Database"}, "ground_state": {"method": "r²SCAN", "program": "dft", "energy_above_hull_meV_per_atom": 251, "band_gap_eV": 2.8, "magnetic_order": "none"}, "notes_on_the_results": {"notes": ["The gap with spin–orbit coupling is HSE06's, less the 0.01 eV that the coupling takes from the gap in r²SCAN on this structure."]}, "run_times": {"this_property": ["HSE06 single point with band energies (26 atoms, 40 k-points, bands at 5 k-points): 34 s on 16 vCPUs (AMD EPYC).", "r²SCAN+SOC single point with band energies (26 atoms, 40 k-points, with a search for the band edges over many further k-points): 20 s on 16 vCPUs (AMD EPYC).", "Together these used 14 vCPU-minutes.", "Of these, the runs added for a study of the band edges with spin–orbit coupling (methods run: r²SCAN+SOC) used 5.3 vCPU-minutes.", "A calculation may also rest on runs that weren't added for it."]}}